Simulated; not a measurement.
{"formula": "CaBeOsO5", "space_group": "C2/c", "property": "plasma frequency and Fermi velocity", "method": {"name": "r²SCAN", "program": "The DFT code and BoltzTraP2 26.3.1", "known_error": "In our tests on 28 metals, its plasma frequencies missed the measured ones by 13% in the median and were mostly too high, most of all in the magnets Fe and FeSn, at 1.7 and 2.6 times the measured."}, "notes": ["BoltzTraP2 interpolated the bands from 476 irreducible k-points. The sums over the Fermi surface are at 300 K, without spin–orbit coupling. The plasma frequency is Drude's, unscreened. All electrons are taken to have one mean free path λ, which isn't calculated. Correlations that make electrons heavier are left out.", "These are the figures of the magnetic order that is given, and can change much with that order.", "The remaining notes are on the crystal's structure and ground state.", "Without a U, r²SCAN can turn an insulating oxide or halide with moments into a metal.", "The magnetic orders were compared without spin–orbit coupling, which is strong on Os, and can change which is lowest.", "r²SCAN can give a metal moments that are too large, or that the real one lacks, and can choose the wrong order."], "caution": "Some of these results are doubtful; see the notes after them.", "structure": {"cell": {"a": 6.417, "b": 8.569, "c": 7.107, "beta": 114.65}, "sites": [["Ca", "4e", 0, 0.3393, 0.25], ["Be", "4e", 0, 0.69, 0.25], ["Os", "4a", 0, 0, 0], ["O", "4e", 0, 0.0737, 0.25], ["O", "8f", 0.1006, 0.2057, 0.6147], ["O", "8f", 0.1924, 0.4339, 0.9101]], "relaxed_in": "r²SCAN", "starting_structure": "a calculated one from the Alexandria database"}, "values": {"plasma_frequency_eV": 1.12, "rms_fermi_velocity_1e5_m_per_s": 1.56, "resistivity_times_mean_free_path_1e-16_ohm_m2": 65.7, "lowest_plasma_frequency_eV": 0.47, "highest_plasma_frequency_eV": 1.38, "resistivity_times_mean_free_path_along_best_axis_1e-16_ohm_m2": 44.4, "resistivity_times_mean_free_path_along_worst_axis_1e-16_ohm_m2": 253}, "ground_state": {"method": "r²SCAN", "program": "dft", "energy_above_hull_meV_per_atom": 37, "magnetic_order": "antiferromagnetic", "kind_of_order_is_decided_in_this_method": false}, "notes_on_the_results": {"notes": ["The plasma frequency is 1.38 eV along b, 1.27 at 6° from a and 0.47 at 6° from the normal to the ab plane, with a root mean square of 1.12. On their own k-mesh, these sums have 0.22 states per eV and atom at the Fermi level.", "The resistivity times λ is 44.4 × 10⁻¹⁶ Ω m² along b, 52.1 at 8° from a and 253 at 8° from the normal to the ab plane, with a harmonic mean of 65.7.", "In this method it has few carriers, whose number rests on a slight overlap of the bands, so these figures are only rough.", "The remaining notes are on the crystal's structure and ground state.", "The magnetic order is undecided, since the lowest states are too close to rank with confidence.", "In its magnetic order, a distortion shifts atoms by up to 0.02 Å, which is averaged out in the structure that is given."]}, "run_times": {"this_property": ["r²SCAN single point with band energies, 5 runs (32 atoms, 288 k-points, spin-polarised): from 2.1 min (bands at 65 k-points) to 5.4 min (bands at 476 k-points) on 16 vCPUs (Intel Xeon), summing to 20 min.", "BoltzTraP2, band interpolation and Boltzmann transport, 3 runs (32 atoms, 10 bands): from 4 s (65 irreducible k-points) to 5 s (476 irreducible k-points) on 4 vCPUs (AMD EPYC), summing to 13 s.", "Together these used 5.4 vCPU-hours."]}}